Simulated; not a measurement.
{"series": "exchange with a surface group, as the crystal changes (reaction: GeH₄(g) + Cl* → GeH₃* + HCl(g); face: (001)-2×1; cover of the other sites: Cl)", "what_changes": "the crystal", "about": "These values are gathered from the members' own records, and the series may have further members that aren't given here. A pair of members is compared in the methods that have both. The methods disagree on it if two put it in opposite orders, each by more than any stated margin, and it's otherwise too close to tell if one is within that margin. Signs are counted likewise. A percentage is null where the mean size is within the margin. Agreement between methods doesn't show that they're right.", "quantities": [{"quantity": "the barrier from the lowest earlier minimum on the surface to the saddle, in eV", "methods_and_checks": [{"for": ["Ge, at a surface Ge atom"], "about": "Plane-wave PAW DFT on slabs in the DFT code, with no zero-point terms. A learned potential proposed the structures, r²SCAN+rVV10 converged them, and any other method is a single point on those. This sort of step hasn't been checked against measurements. Where 17 of our saddles' energies from the gas were set against experiments, mostly for small molecules on silicon and metals, r²SCAN+rVV10 was off by 0.38 eV on average (70% of their mean size), and too low in 16. On the same structures the error was 0.30 eV (55%) in rev-vdW-DF2, 0.28 eV (51%) in RPBE. RPBE has no dispersion term, so can put a state that dispersion binds, as it does a large adsorbed molecule, far too high. The methods' agreement is therefore also counted without it."}, {"for": ["Si, at a surface Si atom"], "about": "Plane-wave PAW DFT on slabs in the DFT code, with no zero-point terms. A learned potential proposed the structures, r²SCAN+rVV10 converged them, and any other method is a single point on those. This sort of step hasn't been checked against measurements. Where 17 of our saddles' energies from the gas were set against experiments, mostly for small molecules on silicon and metals, r²SCAN+rVV10 was off by 0.38 eV on average (70% of their mean size), and too low in 16. On the same structures the error was 0.30 eV (55%) in rev-vdW-DF2, 0.28 eV (51%) in RPBE. RPBE has no dispersion term, so can put a state that dispersion binds, as it does a large adsorbed molecule, far too high. The methods' agreement is therefore also counted without it. A value “on a cluster” is a hybrid's on the slab, corrected to the named method on a cluster that is cut from it, and so isn't independent of that hybrid's."}], "members": [{"member": "Ge, at a surface Ge atom", "r²SCAN+rVV10": 1.37, "HSE06-D3(BJ)": 1.38, "rev-vdW-DF2": 1.26, "RPBE": 1.86, "ωB97M-V": 1.52}, {"member": "Si, at a surface Si atom", "note": "Its own record lists a doubt.", "r²SCAN+rVV10": 1.84, "CCSD(T) on a cluster": 1.99, "HSE06-D3(BJ)": 1.8, "rev-vdW-DF2": 1.72, "RPBE": 2.49, "ωB97M-V": 1.94}], "agreement": {"margin": 0.03, "all methods but RPBE and CCSD(T) on a cluster": {"on_each_member's_sign": {"agree": 2, "disagree": 0}, "on_each_pair's_order": {"agree": 1, "disagree": 0}}, "all methods": {"on_each_member's_sign": {"agree": 2, "disagree": 0}, "on_each_pair's_order": {"agree": 1, "disagree": 0}}, "HSE06-D3(BJ) against r²SCAN+rVV10": {"on_each_member's_sign": {"agree": 2, "disagree": 0}, "on_each_pair's_order": {"agree": 1, "disagree": 0}, "mean_difference": -0.015, "mean_absolute_difference_as_percent_of_the_mean_size": 1.6, "mean_absolute_difference_in_changes_between_members_as_percent_of_their_mean_size": 10.6}, "rev-vdW-DF2 against r²SCAN+rVV10": {"on_each_member's_sign": {"agree": 2, "disagree": 0}, "on_each_pair's_order": {"agree": 1, "disagree": 0}, "mean_difference": -0.115, "mean_absolute_difference_as_percent_of_the_mean_size": 7.2, "mean_absolute_difference_in_changes_between_members_as_percent_of_their_mean_size": 2.1}, "ωB97M-V against r²SCAN+rVV10": {"on_each_member's_sign": {"agree": 2, "disagree": 0}, "on_each_pair's_order": {"agree": 1, "disagree": 0}, "mean_difference": 0.125, "mean_absolute_difference_as_percent_of_the_mean_size": 7.8, "mean_absolute_difference_in_changes_between_members_as_percent_of_their_mean_size": 10.6}, "RPBE against r²SCAN+rVV10": {"on_each_member's_sign": {"agree": 2, "disagree": 0}, "on_each_pair's_order": {"agree": 1, "disagree": 0}, "mean_difference": 0.57, "mean_absolute_difference_as_percent_of_the_mean_size": 35.5, "mean_absolute_difference_in_changes_between_members_as_percent_of_their_mean_size": 34.0}}}, {"quantity": "the largest rise on the whole way from the reactants to the products, any desorption included, in eV", "methods_and_checks": [{"for": ["Ge, at a surface Ge atom"], "about": "Plane-wave PAW DFT on slabs in the DFT code, with no zero-point terms. A learned potential proposed the structures, r²SCAN+rVV10 converged them, and any other method is a single point on those. This sort of step hasn't been checked against measurements. Where 17 of our saddles' energies from the gas were set against experiments, mostly for small molecules on silicon and metals, r²SCAN+rVV10 was off by 0.38 eV on average (70% of their mean size), and too low in 16. On the same structures the error was 0.30 eV (55%) in rev-vdW-DF2, 0.28 eV (51%) in RPBE. RPBE has no dispersion term, so can put a state that dispersion binds, as it does a large adsorbed molecule, far too high. The methods' agreement is therefore also counted without it."}, {"for": ["Si, at a surface Si atom"], "about": "Plane-wave PAW DFT on slabs in the DFT code, with no zero-point terms. A learned potential proposed the structures, r²SCAN+rVV10 converged them, and any other method is a single point on those. This sort of step hasn't been checked against measurements. Where 17 of our saddles' energies from the gas were set against experiments, mostly for small molecules on silicon and metals, r²SCAN+rVV10 was off by 0.38 eV on average (70% of their mean size), and too low in 16. On the same structures the error was 0.30 eV (55%) in rev-vdW-DF2, 0.28 eV (51%) in RPBE. RPBE has no dispersion term, so can put a state that dispersion binds, as it does a large adsorbed molecule, far too high. The methods' agreement is therefore also counted without it. A value “on a cluster” is a hybrid's on the slab, corrected to the named method on a cluster that is cut from it, and so isn't independent of that hybrid's."}], "members": [{"member": "Ge, at a surface Ge atom", "r²SCAN+rVV10": 1.37, "HSE06-D3(BJ)": 1.38, "rev-vdW-DF2": 1.26, "RPBE": 2.06, "ωB97M-V": 1.52}, {"member": "Si, at a surface Si atom", "note": "Its own record lists a doubt.", "r²SCAN+rVV10": 1.84, "CCSD(T) on a cluster": 1.99, "HSE06-D3(BJ)": 1.8, "rev-vdW-DF2": 1.72, "RPBE": 2.57, "ωB97M-V": 1.94}], "agreement": {"margin": 0.03, "all methods but RPBE and CCSD(T) on a cluster": {"on_each_member's_sign": {"agree": 2, "disagree": 0}, "on_each_pair's_order": {"agree": 1, "disagree": 0}}, "all methods": {"on_each_member's_sign": {"agree": 2, "disagree": 0}, "on_each_pair's_order": {"agree": 1, "disagree": 0}}, "HSE06-D3(BJ) against r²SCAN+rVV10": {"on_each_member's_sign": {"agree": 2, "disagree": 0}, "on_each_pair's_order": {"agree": 1, "disagree": 0}, "mean_difference": -0.015, "mean_absolute_difference_as_percent_of_the_mean_size": 1.6, "mean_absolute_difference_in_changes_between_members_as_percent_of_their_mean_size": 10.6}, "rev-vdW-DF2 against r²SCAN+rVV10": {"on_each_member's_sign": {"agree": 2, "disagree": 0}, "on_each_pair's_order": {"agree": 1, "disagree": 0}, "mean_difference": -0.115, "mean_absolute_difference_as_percent_of_the_mean_size": 7.2, "mean_absolute_difference_in_changes_between_members_as_percent_of_their_mean_size": 2.1}, "ωB97M-V against r²SCAN+rVV10": {"on_each_member's_sign": {"agree": 2, "disagree": 0}, "on_each_pair's_order": {"agree": 1, "disagree": 0}, "mean_difference": 0.125, "mean_absolute_difference_as_percent_of_the_mean_size": 7.8, "mean_absolute_difference_in_changes_between_members_as_percent_of_their_mean_size": 10.6}, "RPBE against r²SCAN+rVV10": {"on_each_member's_sign": {"agree": 2, "disagree": 0}, "on_each_pair's_order": {"agree": 1, "disagree": 0}, "mean_difference": 0.71, "mean_absolute_difference_as_percent_of_the_mean_size": 44.2, "mean_absolute_difference_in_changes_between_members_as_percent_of_their_mean_size": 8.5}}}, {"quantity": "the saddle's energy from the gas, in eV", "methods_and_checks": [{"for": ["Ge, at a surface Ge atom"], "about": "Plane-wave PAW DFT on slabs in the DFT code, with no zero-point terms. A learned potential proposed the structures, r²SCAN+rVV10 converged them, and any other method is a single point on those. This sort of step hasn't been checked against measurements. Where 17 of our saddles' energies from the gas were set against experiments, mostly for small molecules on silicon and metals, r²SCAN+rVV10 was off by 0.38 eV on average (70% of their mean size), and too low in 16. On the same structures the error was 0.30 eV (55%) in rev-vdW-DF2, 0.28 eV (51%) in RPBE. RPBE has no dispersion term, so can put a state that dispersion binds, as it does a large adsorbed molecule, far too high. The methods' agreement is therefore also counted without it."}, {"for": ["Si, at a surface Si atom"], "about": "Plane-wave PAW DFT on slabs in the DFT code, with no zero-point terms. A learned potential proposed the structures, r²SCAN+rVV10 converged them, and any other method is a single point on those. This sort of step hasn't been checked against measurements. Where 17 of our saddles' energies from the gas were set against experiments, mostly for small molecules on silicon and metals, r²SCAN+rVV10 was off by 0.38 eV on average (70% of their mean size), and too low in 16. On the same structures the error was 0.30 eV (55%) in rev-vdW-DF2, 0.28 eV (51%) in RPBE. RPBE has no dispersion term, so can put a state that dispersion binds, as it does a large adsorbed molecule, far too high. The methods' agreement is therefore also counted without it. A value “on a cluster” is a hybrid's on the slab, corrected to the named method on a cluster that is cut from it, and so isn't independent of that hybrid's."}], "members": [{"member": "Ge, at a surface Ge atom", "r²SCAN+rVV10": 1.25, "HSE06-D3(BJ)": 1.2, "rev-vdW-DF2": 1.15, "RPBE": 2.06, "ωB97M-V": 1.36}, {"member": "Si, at a surface Si atom", "note": "Its own record lists a doubt.", "r²SCAN+rVV10": 1.71, "CCSD(T) on a cluster": 1.83, "HSE06-D3(BJ)": 1.62, "rev-vdW-DF2": 1.59, "RPBE": 2.57, "ωB97M-V": 1.78}], "agreement": {"margin": 0.03, "all methods but RPBE and CCSD(T) on a cluster": {"on_each_member's_sign": {"agree": 2, "disagree": 0}, "on_each_pair's_order": {"agree": 1, "disagree": 0}}, "all methods": {"on_each_member's_sign": {"agree": 2, "disagree": 0}, "on_each_pair's_order": {"agree": 1, "disagree": 0}}, "HSE06-D3(BJ) against r²SCAN+rVV10": {"on_each_member's_sign": {"agree": 2, "disagree": 0}, "on_each_pair's_order": {"agree": 1, "disagree": 0}, "mean_difference": -0.07, "mean_absolute_difference_as_percent_of_the_mean_size": 4.7, "mean_absolute_difference_in_changes_between_members_as_percent_of_their_mean_size": 8.7}, "rev-vdW-DF2 against r²SCAN+rVV10": {"on_each_member's_sign": {"agree": 2, "disagree": 0}, "on_each_pair's_order": {"agree": 1, "disagree": 0}, "mean_difference": -0.11, "mean_absolute_difference_as_percent_of_the_mean_size": 7.4, "mean_absolute_difference_in_changes_between_members_as_percent_of_their_mean_size": 4.3}, "ωB97M-V against r²SCAN+rVV10": {"on_each_member's_sign": {"agree": 2, "disagree": 0}, "on_each_pair's_order": {"agree": 1, "disagree": 0}, "mean_difference": 0.09, "mean_absolute_difference_as_percent_of_the_mean_size": 6.1, "mean_absolute_difference_in_changes_between_members_as_percent_of_their_mean_size": 8.7}, "RPBE against r²SCAN+rVV10": {"on_each_member's_sign": {"agree": 2, "disagree": 0}, "on_each_pair's_order": {"agree": 1, "disagree": 0}, "mean_difference": 0.835, "mean_absolute_difference_as_percent_of_the_mean_size": 56.4, "mean_absolute_difference_in_changes_between_members_as_percent_of_their_mean_size": 10.9}}}, {"quantity": "the adsorption energy, in eV", "methods_and_checks": [{"for": ["Ge, at a surface Ge atom"], "about": "Plane-wave PAW DFT on slabs in the DFT code, with no zero-point terms. A learned potential proposed the structures, r²SCAN+rVV10 converged them, and any other method is a single point on those. This sort of step hasn't been checked against measurements. Where 17 of our saddles' energies from the gas were set against experiments, mostly for small molecules on silicon and metals, r²SCAN+rVV10 was off by 0.38 eV on average (70% of their mean size), and too low in 16. On the same structures the error was 0.30 eV (55%) in rev-vdW-DF2, 0.28 eV (51%) in RPBE. RPBE has no dispersion term, so can put a state that dispersion binds, as it does a large adsorbed molecule, far too high. The methods' agreement is therefore also counted without it."}, {"for": ["Si, at a surface Si atom"], "about": "Plane-wave PAW DFT on slabs in the DFT code, with no zero-point terms. A learned potential proposed the structures, r²SCAN+rVV10 converged them, and any other method is a single point on those. This sort of step hasn't been checked against measurements. Where 17 of our saddles' energies from the gas were set against experiments, mostly for small molecules on silicon and metals, r²SCAN+rVV10 was off by 0.38 eV on average (70% of their mean size), and too low in 16. On the same structures the error was 0.30 eV (55%) in rev-vdW-DF2, 0.28 eV (51%) in RPBE. RPBE has no dispersion term, so can put a state that dispersion binds, as it does a large adsorbed molecule, far too high. The methods' agreement is therefore also counted without it. A value “on a cluster” is a hybrid's on the slab, corrected to the named method on a cluster that is cut from it, and so isn't independent of that hybrid's."}], "members": [{"member": "Ge, at a surface Ge atom", "r²SCAN+rVV10": -0.12, "HSE06-D3(BJ)": -0.18, "rev-vdW-DF2": -0.11, "RPBE": 0.2, "ωB97M-V": -0.16}, {"member": "Si, at a surface Si atom", "note": "Its own record lists a doubt.", "r²SCAN+rVV10": -0.13, "CCSD(T) on a cluster": -0.15, "HSE06-D3(BJ)": -0.18, "rev-vdW-DF2": -0.13, "RPBE": 0.07, "ωB97M-V": -0.16}], "agreement": {"margin": 0.03, "all methods but RPBE and CCSD(T) on a cluster": {"on_each_member's_sign": {"agree": 2, "disagree": 0}, "on_each_pair's_order": {"agree": 0, "disagree": 0, "too_close_to_tell": 1}}, "all methods": {"on_each_member's_sign": {"agree": 0, "disagree": 2}, "on_each_pair's_order": {"agree": 0, "disagree": 0, "too_close_to_tell": 1}}, "HSE06-D3(BJ) against r²SCAN+rVV10": {"on_each_member's_sign": {"agree": 2, "disagree": 0}, "on_each_pair's_order": {"agree": 0, "disagree": 0, "too_close_to_tell": 1}, "mean_difference": -0.055, "mean_absolute_difference_as_percent_of_the_mean_size": 44.0, "mean_absolute_difference_in_changes_between_members_as_percent_of_their_mean_size": null}, "rev-vdW-DF2 against r²SCAN+rVV10": {"on_each_member's_sign": {"agree": 2, "disagree": 0}, "on_each_pair's_order": {"agree": 0, "disagree": 0, "too_close_to_tell": 1}, "mean_difference": 0.005, "mean_absolute_difference_as_percent_of_the_mean_size": 4.0, "mean_absolute_difference_in_changes_between_members_as_percent_of_their_mean_size": null}, "ωB97M-V against r²SCAN+rVV10": {"on_each_member's_sign": {"agree": 2, "disagree": 0}, "on_each_pair's_order": {"agree": 0, "disagree": 0, "too_close_to_tell": 1}, "mean_difference": -0.035, "mean_absolute_difference_as_percent_of_the_mean_size": 28.0, "mean_absolute_difference_in_changes_between_members_as_percent_of_their_mean_size": null}, "RPBE against r²SCAN+rVV10": {"on_each_member's_sign": {"agree": 0, "disagree": 2}, "on_each_pair's_order": {"agree": 0, "disagree": 0, "too_close_to_tell": 1}, "mean_difference": 0.26, "mean_absolute_difference_as_percent_of_the_mean_size": 208.0, "mean_absolute_difference_in_changes_between_members_as_percent_of_their_mean_size": null}}}, {"quantity": "the reaction energy, in eV", "methods_and_checks": [{"for": ["Ge, at a surface Ge atom"], "about": "Plane-wave PAW DFT on slabs in the DFT code, with no zero-point terms. A learned potential proposed the structures, r²SCAN+rVV10 converged them, and any other method is a single point on those. This sort of step hasn't been checked against measurements. Where 17 of our saddles' energies from the gas were set against experiments, mostly for small molecules on silicon and metals, r²SCAN+rVV10 was off by 0.38 eV on average (70% of their mean size), and too low in 16. On the same structures the error was 0.30 eV (55%) in rev-vdW-DF2, 0.28 eV (51%) in RPBE. RPBE has no dispersion term, so can put a state that dispersion binds, as it does a large adsorbed molecule, far too high. The methods' agreement is therefore also counted without it."}, {"for": ["Si, at a surface Si atom"], "about": "Plane-wave PAW DFT on slabs in the DFT code, with no zero-point terms. A learned potential proposed the structures, r²SCAN+rVV10 converged them, and any other method is a single point on those. This sort of step hasn't been checked against measurements. Where 17 of our saddles' energies from the gas were set against experiments, mostly for small molecules on silicon and metals, r²SCAN+rVV10 was off by 0.38 eV on average (70% of their mean size), and too low in 16. On the same structures the error was 0.30 eV (55%) in rev-vdW-DF2, 0.28 eV (51%) in RPBE. RPBE has no dispersion term, so can put a state that dispersion binds, as it does a large adsorbed molecule, far too high. The methods' agreement is therefore also counted without it. A value “on a cluster” is a hybrid's on the slab, corrected to the named method on a cluster that is cut from it, and so isn't independent of that hybrid's."}], "members": [{"member": "Ge, at a surface Ge atom", "r²SCAN+rVV10": 0.02, "HSE06-D3(BJ)": -0.12, "rev-vdW-DF2": 0.0, "RPBE": 0.14, "ωB97M-V": -0.06}, {"member": "Si, at a surface Si atom", "note": "Its own record lists a doubt.", "r²SCAN+rVV10": 0.47, "CCSD(T) on a cluster": 0.37, "HSE06-D3(BJ)": 0.33, "rev-vdW-DF2": 0.43, "RPBE": 0.57, "ωB97M-V": 0.44}], "agreement": {"margin": 0.03, "all methods but RPBE and CCSD(T) on a cluster": {"on_each_member's_sign": {"agree": 1, "disagree": 0, "too_close_to_tell": 1}, "on_each_pair's_order": {"agree": 1, "disagree": 0}}, "all methods": {"on_each_member's_sign": {"agree": 1, "disagree": 1}, "on_each_pair's_order": {"agree": 1, "disagree": 0}}, "HSE06-D3(BJ) against r²SCAN+rVV10": {"on_each_member's_sign": {"agree": 1, "disagree": 0, "too_close_to_tell": 1}, "on_each_pair's_order": {"agree": 1, "disagree": 0}, "mean_difference": -0.14, "mean_absolute_difference_as_percent_of_the_mean_size": 57.1, "mean_absolute_difference_in_changes_between_members_as_percent_of_their_mean_size": 0.0}, "rev-vdW-DF2 against r²SCAN+rVV10": {"on_each_member's_sign": {"agree": 1, "disagree": 0, "too_close_to_tell": 1}, "on_each_pair's_order": {"agree": 1, "disagree": 0}, "mean_difference": -0.03, "mean_absolute_difference_as_percent_of_the_mean_size": 12.2, "mean_absolute_difference_in_changes_between_members_as_percent_of_their_mean_size": 4.4}, "ωB97M-V against r²SCAN+rVV10": {"on_each_member's_sign": {"agree": 1, "disagree": 0, "too_close_to_tell": 1}, "on_each_pair's_order": {"agree": 1, "disagree": 0}, "mean_difference": -0.055, "mean_absolute_difference_as_percent_of_the_mean_size": 22.4, "mean_absolute_difference_in_changes_between_members_as_percent_of_their_mean_size": 11.1}, "RPBE against r²SCAN+rVV10": {"on_each_member's_sign": {"agree": 1, "disagree": 0, "too_close_to_tell": 1}, "on_each_pair's_order": {"agree": 1, "disagree": 0}, "mean_difference": 0.11, "mean_absolute_difference_as_percent_of_the_mean_size": 44.9, "mean_absolute_difference_in_changes_between_members_as_percent_of_their_mean_size": 4.4}}}]}